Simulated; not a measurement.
{"formula": "Ba3Sr2Au2", "space_group": "C2/m", "property": "magnetic moments under pressure", "method": {"name": "r²SCAN, from cells of slightly less and more volume with the shape and atoms relaxed, at 0 K", "program": "dft", "known_error": "In our tests of r²SCAN on three strongly magnetic metals, the net moment's fall with pressure was within 12% of the measured one in two of them, but three times too small in YFe₂, and in 29 crystals whose d ln m/d ln V was 1 or more, another meta-GGA found no magnetic order in half, and typically differed by a factor of two in the rest."}, "notes": ["The values leave out spin–orbit coupling."], "caution": "Some of these results are doubtful; see the notes after them.", "values": {"log_moment_slope_with_log_volume": -0.42, "hydrostatic_bulk_modulus_GPa": null}, "structure": {"cell": {"a": 14.807, "b": 4.348, "c": 10.86, "beta": 118.19}, "sites": [["Ba", "2a", 0, 0, 0], ["Ba", "4i", 0.1148, 0, 0.4249], ["Sr", "4i", 0.314, 0, 0.1923], ["Au", "4i", 0.3215, 0, 0.7534]], "relaxed_in": "r²SCAN", "starting_structure": "a calculated one from the Alexandria database"}, "ground_state": {"method": "r²SCAN", "program": "dft", "energy_above_hull_meV_per_atom": 12, "magnetic_order": "ferromagnetic", "kind_of_order_is_decided_in_this_method": false}, "notes_on_the_results": {"notes": ["With 2% less and more volume (steps of 0.02 in ln V), and the shape and atoms relaxed, in the same magnetic order, the pressure changes by +0.33 and −0.31 GPa, which is a bulk modulus of 16.1 GPa. Each 1% of volume changes a by 0.42%, b by 0.22% and c by 0.42%, and the angles too. Since layers, chains and molecules are too easily squeezed without dispersion forces, that modulus can't be trusted, and nor can a slope per GPa, so neither counts as a result.", "The integral of the spin density's size, which is 0.20 μB per atom, changes by +0.64% when squeezed and by −1.04% when stretched, so d ln m/d ln V is −0.42. The net moment changes by +0.007 and −0.017 μB per formula unit.", "The remaining notes are on the crystal's structure and ground state.", "The magnetic order is undecided, since no order with opposed spins was tried. DFT often gives a metal weak moments that the real one lacks, so this one's may not be real."]}, "run_times": {"this_property": ["r²SCAN relaxation in a fixed cell, 7 runs (7 atoms, 288 k-points, spin-polarised): from 42 s (1 step) to 2.0 min (4 steps) on 16 vCPUs, summing to 8.6 min."]}}